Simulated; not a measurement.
{"formula": "ErPdSb", "space_group": "F-43m", "property": "Mössbauer parameters", "of": {"nucleus": "121Sb"}, "method": {"name": "r²SCAN", "program": "our DFT code", "known_error": "In our tests its isomer shifts missed 16 measured ones by 0.5 mm/s on average, and its quadrupole couplings missed 83 measured ones of various elements, three of them Sb's, by 10% in the median."}, "notes": ["The parameters are for atoms at rest. Velocities are for the γ ray of 37.13 keV.", "The isomer shift is against InSb, from the density at the nucleus by a straight line that is fitted to the measured shifts of 16 sites. In our tests that line put InSb itself at +0.47 mm/s, and not at zero. How well it ranks similar crystals hasn't been tested. Any hyperfine field from the 4f moments of Er is left out.", "The values leave out spin–orbit coupling.", "The remaining notes are on the crystal's structure and ground state.", "Er is calculated as trivalent, with its 4f electrons held in the core, so their moment and levels are left out. Its PAW file is pslibrary's, regenerated with an added f projector that was set by agreement with VASP.", "The ground state's values with spin–orbit coupling are our DFT code's without it, plus the changes that VASP finds in r²SCAN, since our DFT code can't add it with our PAW files that hold 4f electrons in the core."], "caution": "The crystal's structure or ground state is in some doubt; see the notes after the results.", "structure": {"cell": {"a": 6.518}, "sites": [["Er", "4a", 0, 0, 0], ["Pd", "4c", 0.25, 0.25, 0.25], ["Sb", "4b", 0.5, 0.5, 0.5]], "relaxed_in": "r²SCAN", "starting_structure": "a calculated one from the Materials Project"}, "values": {"sites": {"Sb": {"isomer_shift_mm_per_s": 1.9, "quadrupole_coupling_mm_per_s": 0}}}, "ground_state": {"method": "r²SCAN", "program": "our DFT code", "energy_above_hull_meV_per_atom": 0, "magnetic_order_without_4f_moments": "none"}, "notes_on_the_results": {"notes": ["By Löwdin's projections, Sb's valence shell holds 1.51 s and 3.81 p electrons. These counts move charge from anions to cations, so they compare only between sites with like neighbours, and to about 0.03 electron. In a few test crystals an s electron was worth about −19 mm/s of shift, and a p electron +1.", "The remaining notes are on the crystal's structure and ground state.", "Without spin–orbit coupling, a narrow gap in r²SCAN of a compound of Sb, Te, Hg or Tl can be too wide as well as too narrow."]}, "run_times": {"this_property": ["Our DFT code, r²SCAN single point with electric field gradients (3 atoms, 8×8×8 k-mesh): 4 s on 4 vCPUs (AMD EPYC).", "Our DFT code, r²SCAN single point (3 atoms, 8×8×8 k-mesh): 4 s on 4 vCPUs (AMD EPYC).", "Together these used 32 vCPU-seconds."]}}